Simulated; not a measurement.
{"formula": "Mg3MnTa2N6", "space_group": "C2/m", "property": "plasma frequency and Fermi velocity", "method": {"name": "r²SCAN", "program": "The DFT code and BoltzTraP2 26.3.1", "known_error": "In our tests on 28 metals, its plasma frequencies missed the measured ones by 13% in the median and were mostly too high, most of all in the magnets Fe and FeSn, at 1.7 and 2.6 times the measured."}, "notes": ["BoltzTraP2 interpolated the bands from 1216 irreducible k-points. The sums over the Fermi surface are at 300 K, without spin–orbit coupling, averaged over magnetic domains. The plasma frequency is Drude's, unscreened. All electrons are taken to have one mean free path λ, which isn't calculated. Correlations that make electrons heavier are left out.", "These are the figures of the magnetic order that is given, and can change much with that order.", "The remaining notes are on the crystal's structure and ground state.", "r²SCAN can give a metal moments that are too large, or that the real one lacks, and can choose the wrong order."], "caution": "Some of these results are doubtful; see the notes after them.", "values": {"plasma_frequency_eV": 0.9, "rms_fermi_velocity_1e5_m_per_s": 1.84, "resistivity_times_mean_free_path_1e-16_ohm_m2": 139, "lowest_plasma_frequency_eV": 0.45, "highest_plasma_frequency_eV": 1.13, "resistivity_times_mean_free_path_along_best_axis_1e-16_ohm_m2": 105, "resistivity_times_mean_free_path_along_worst_axis_1e-16_ohm_m2": 278}, "structure": {"cell": {"a": 13.575, "b": 3.082, "c": 6.204, "beta": 103.25}, "sites": [["Mg", "2a", 0, 0, 0], ["Mg", "4i", 0.3367, 0, 0.6673], ["Mn", "2c", 0, 0, 0.5], ["Ta", "4i", 0.3432, 0, 0.1752], ["N", "4i", 0.1709, 0, 0.6029], ["N", "4i", 0.1695, 0, 0.0685], ["N", "4i", 0.5078, 0, 0.7578]], "relaxed_in": "r²SCAN", "starting_structure": "a calculated one from the Alexandria database"}, "ground_state": {"method": "r²SCAN", "program": "dft", "energy_above_hull_meV_per_atom": 45, "magnetic_order": "antiferromagnetic"}, "notes_on_the_results": {"notes": ["The plasma frequency is 1.13 eV along b, 0.97 at 5° from c and 0.45 at 5° from the normal to the bc plane, with a root mean square of 0.90. On their own k-mesh, these sums have 0.096 states per eV and atom at the Fermi level.", "The resistivity times λ is 105 × 10⁻¹⁶ Ω m² along b, 118 at 2° from the normal to the ab plane and 278 at 2° from a, with a harmonic mean of 139.", "In this method it has few carriers, whose number rests on a slight overlap of the bands, so these figures are only rough.", "The remaining notes are on the crystal's structure and ground state.", "In its magnetic order, a distortion shifts atoms by up to 0.03 Å, which is averaged out in the structure that is given.", "The ground state's bands, in r²SCAN, touch or overlap only slightly, and that functional can close a real gap."]}, "run_times": {"this_property": ["r²SCAN single point with band energies, 6 runs (24 atoms, 378 k-points, spin-polarised): from 82 s (bands at 170 k-points) to 2.2 min (bands at 608 k-points) on 16 vCPUs (AMD EPYC), summing to 10 min.", "BoltzTraP2, band interpolation and Boltzmann transport, 3 runs (24 atoms, 8 bands): from 3 s (170 irreducible k-points) to 8 s (1,216 irreducible k-points) on 4 vCPUs (AMD EPYC), summing to 15 s.", "Together these used 2.8 vCPU-hours."]}}